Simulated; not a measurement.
{"formula": "EuZnSi", "space_group": "P6_3/mmc", "property": "Mössbauer parameters", "of": {"nucleus": "151Eu"}, "method": {"name": "r²SCAN", "program": "dft", "known_error": "In our tests its isomer shifts missed 26 measured ones by 1.3 mm/s on average, of a range of 14."}, "notes": ["The parameters are for atoms at rest. Velocities are for the γ ray of 21.54 keV. The coupling is eQVzz, for the ground level's tabulated quadrupole moment Q of +903 mb (Stone, IAEA, INDC(NDS)-0833, 2021).", "The isomer shift is against EuF₃, from the density at the nucleus by a straight line that is fitted to the measured shifts of 26 sites. It spreads the shifts of Eu(II) about half as widely again as they are measured. For Eu(III) it has held only in oxides and a fluoride. Beside Cl and Br, r²SCAN left that ion partly divalent, and its shift 4 mm/s too low. We haven't compared this nucleus's calculated couplings with measured ones.", "Spin–orbit coupling is left out, which can move the gradients at and beside Eu. In our tests it moved some heavy elements' by next to nothing, and Bi's in Bi₂Se₃ by over half.", "The gradients are those of the magnetic state, whose order, uneven filling of the orbitals or slight distortion can give a site a gradient or an asymmetry that the structure's symmetry forbids.", "In a metal, Eu that is really trivalent or of intermediate valence can come out too nearly divalent, with a shift that is several mm/s too low.", "The remaining notes are on the crystal's structure and ground state.", "r²SCAN puts Eu's filled 4f levels too high, which narrows the gap of a compound of divalent Eu or closes it, and its volume can be 5% too small.", "r²SCAN can choose the wrong magnetic order in a metal."], "caution": "The crystal's structure or ground state is in some doubt; see the notes after the results.", "values": {"sites": {"Eu": {"isomer_shift_mm_per_s": -8.4, "quadrupole_coupling_mm_per_s": -1.34, "Vzz_1e21_V_per_m2": -1.07, "asymmetry": 0, "Vzz_axis": "along c"}}}, "structure": {"cell": {"a": 4.208, "c": 8.608}, "sites": [["Eu", "2a", 0, 0, 0], ["Zn", "2c", "1/3", "2/3", 0.25], ["Si", "2d", "1/3", "2/3", 0.75]], "relaxed_in": "r²SCAN", "starting_structure": "a measured one from the Crystallography Open Database"}, "ground_state": {"method": "r²SCAN", "program": "dft", "energy_above_hull_meV_per_atom": 0, "magnetic_order": "ferromagnetic"}, "notes_on_the_results": {"notes": ["No hyperfine field is given, since in our tests at Eu and Gd its contact part was 3 to 8 times the whole measured field.", "The remaining notes are on the crystal's structure and ground state.", "Learned potentials relaxed some other structures of this formula and put them higher, and DFT didn't calculate them, so one may still be lower."]}, "run_times": {"this_property": ["r²SCAN single point with electric field gradients, 2 runs (6 atoms, spin-polarised): 34 s (3,630 k-points) and 37 s (1,800 k-points) on 16 vCPUs."]}}